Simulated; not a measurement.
{"formula": "Zr12TiAl3", "space_group": "P4/mmm", "property": "magnetic ground state among collinear orders", "method": {"name": "r²SCAN", "program": "dft", "known_error": "On metals with no moment on V to Ni or in an f shell in our tests, it told rightly whether a magnet has a net moment or is an antiferromagnet in 4 of 7, gave moments to 7 of 18 that have no magnetic order, and made weak magnets' moments several times too large. Its competing phases and elements may have used any of our builds. Put on one zero, their energies agreed within 0.13 meV per atom in nine of ten, but about one magnetic run in fifty ended in another state."}, "notes": ["The moments are spins alone, and a site's is that within a sphere whose radius is about 0.4 of its atom's shortest bond.", "A label such as Zr4 counts that element's sites, in the structure's order."], "caution": "Some of these results are doubtful; see the notes after them.", "structure": {"cell": {"a": 4.389, "c": 17.658}, "sites": [["Zr", "1a", 0, 0, 0], ["Zr", "1b", 0, 0, 0.5], ["Zr", "2g", 0, 0, 0.2537], ["Zr", "4i", 0, 0.5, 0.1274], ["Zr", "4i", 0, 0.5, 0.3766], ["Ti", "1c", 0.5, 0.5, 0], ["Al", "1d", 0.5, 0.5, 0.5], ["Al", "2h", 0.5, 0.5, 0.252]], "relaxed_in": "r²SCAN", "starting_structure": "a calculated one from the Alexandria database"}, "values": {"magnetic_order": "antiferromagnetic", "kind_of_order_is_decided_in_this_method": true, "net_moment_μB_per_formula_unit": 0.0, "site_moments_μB": {"Zr4": [0.11, -0.11, 0.0], "Ti": [0.65, -0.65]}, "list_of_orders": [{"order": "the ground state's order (spins opposed in half of the Ti–Ti pairs at 4.39 Å and all at 17.63 Å)", "energy_meV_per_magnetic_atom": -6.8}, {"order": "spins opposed in half of the Ti–Ti pairs at 4.39 Å and none at 17.63 Å (0.5 μB on Ti)", "energy_meV_per_magnetic_atom": -4.9}, {"order": "spins opposed in all of the Ti–Ti pairs at 4.39 Å and none at 17.63 Å (0.5 μB on Ti)", "energy_meV_per_magnetic_atom": -1.4}, {"order": "no moments", "energy_meV_per_magnetic_atom": 0}]}, "ground_state": {"method": "r²SCAN", "program": "dft", "energy_above_hull_meV_per_atom": 31}, "notes_on_the_results": {"notes": ["By their coarse meshes of k-points, the list's energies can be several meV off.", "Spins are opposed in half of the Ti–Ti pairs at 4.39 Å and in all at 6.21 Å. The spins form alternating (101) layers, 4.3 Å apart. Only some starts reach its moments, and DFT often gives such a metal moments that the real one lacks, so this one's may not be real.", "This is the lowest state found from nine collinear starts. The list's distances and energies, per Ti, are from rougher runs with fewer k-points, on the structure relaxed from parallel spins. With the two compared states relaxed and with the full k-points, this state lies 9.0 meV per Ti below the state without moments."]}}